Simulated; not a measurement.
{"formula": "AgInTe2", "space_group": "I-42d", "property": "lattice thermal conductivity", "of": {"temperature_K": 600}, "method": {"name": "the phonons' Boltzmann equation with three-phonon, four-phonon and isotope scattering, and wave-like tunnelling between branches, on forces from r²SCAN+rVV10", "program": "The DFT code, phono3py 4.13 and FourPhonon 1.3, with our own scripts for the force constants", "known_error": "In our tests near 300 K, some in PBEsol, crystals that were too anharmonic for this method or had imaginary modes came out at 0.3 to 4 times the measured value."}, "notes": ["Wavevectors q are in the reciprocal axes of the conventional cell.", "The values leave out spin–orbit coupling.", "The remaining notes are on the crystal's structure and ground state.", "r²SCAN+rVV10 puts Cu's and Ag's filled d levels too high, so such a compound's gap is typically 0.6 to 1.1 eV too narrow, and can close.", "With spin–orbit coupling a gap in r²SCAN+rVV10 is usually too narrow, so it needn't be nearer the real one than the gap without."], "caution": "Some of these results are doubtful; see the notes after them.", "values": {"conductivity_W_per_m_K": null}, "structure": {"cell": {"a": 6.481, "c": 12.74}, "sites": [["Ag", "4a", 0, 0, 0], ["In", "4b", 0, 0, 0.5], ["Te", "8d", 0.2459, 0.25, 0.125]], "relaxed_in": "r²SCAN+rVV10", "starting_structure": "a measured one from the Crystallography Open Database"}, "measured": ["The measured thermal conductivity of the lattice is 2.05 W/(m K), at room temperature, by the laser flash method, on a dense polycrystal (Charoenphakdee et al., Materials Transactions, 2009).", "Defects scatter too, so a real sample's value tends to lie below a perfect crystal's."], "ground_state": {"method": "r²SCAN+rVV10", "program": "dft", "energy_above_hull_meV_per_atom": 0, "magnetic_order": "none"}, "notes_on_the_results": {"notes": ["The conductivity isn't settled at 600 K, since in displacements as large as thermal motion's the cubic forces are 34.0% of the harmonic ones, and we trust this perturbation theory only up to 30%. The fitted force constants give no imaginary phonon.", "Its phonons' widths are on average 12.5% of their frequencies, where we trust this perturbation theory only up to 8%. Without four-phonon scattering, whose calculated rates are unsure once they are so high, the mean width would be 7.8%. The solution itself came to 0.69 W/(m K), as a mean over directions. That and the figures below may be far off, and count as no values. In our tests, crystals that were too anharmonic mostly came out at 0.4 to 0.9 times their measured conductivities, but CuI at 4 times. The force constants were fitted to the forces in 140 randomly displaced supercells, without the long-range forces of Born charges, which couldn't be calculated.", "By direction, the solution came to 0.67 W/(m K) in the plane of a and b, and 0.73 along c.", "The heat capacity is 1.23 MJ/(m³ K). In displacements as large as classical thermal motion's, the cubic forces are 34% of the harmonic ones. The strongest bonds set that figure, which says little of a loosely held atom. Over all the modes, most of which carry little heat, the phonons' widths are on average 12.5% of their frequencies, and would be 7.8% without four-phonon scattering. Four-phonon collisions make 49% of the scattering of those that carry the heat.", "Half of the heat is carried by phonons below 16 cm⁻¹, and nine tenths below 65, in a spectrum that reaches 176 and whose widest gap runs from 140 to 162. Half is carried by free paths of over 31 nm, in modes that hold 0.45% of the heat capacity. Half is carried by phonons that are faster than 1.5 km/s, and half by those that live longer than 24 ps. These medians follow whichever modes still carry the heat, so more scattering can raise them.", "By frequency, in steps of 10 cm⁻¹ from zero, the shares of the heat are 19, 40, 13, 6, 6, 3, 4 and 4%, with 5% above 80. By branch, counted from the lowest at each wavevector, the first 6 carry 33, 28, 11, 2, 4 and 4%, and the other 18 together 18%.", "These are the 8 modes with the largest shares of the heat on this mesh of 1,210 wavevectors, each with its number of equivalent wavevectors, its frequency, speed and lifetime, and their joint share: branch 2 at q = (1/11, 0, 0), ×4, 8 cm⁻¹, 1.7 km/s, 120 ps, 5.6%; branch 3 at q = (0, 0, 1/5), ×2, 16 cm⁻¹, 3.0 km/s, 58 ps, 4.9%; branch 1 at q = (1/11, 0, 0), ×4, 8 cm⁻¹, 1.7 km/s, 98 ps, 4.3%; branch 2 at q = (1/11, 0, 1/5), ×8, 12 cm⁻¹, 1.7 km/s, 50 ps, 4.1%; branch 1 at q = (1/11, 0, 1/5), ×8, 8 cm⁻¹, 1.1 km/s, 85 ps, 3.0%; branch 3 at q = (1/11, 0, 0), ×4, 14 cm⁻¹, 3.0 km/s, 20 ps, 2.9%; branch 2 at q = (1/11, 1/11, 1/5), ×8, 11 cm⁻¹, 1.3 km/s, 54 ps, 2.5%; branch 1 at q = (2/11, 1/11, 1/5), ×16, 15 cm⁻¹, 1.4 km/s, 31 ps, 2.5%. The modes nearest Γ also stand for the longer waves that the mesh misses, so their shares, and those of the lowest frequencies, depend on the mesh. The four-phonon rates are sampled at random, so the lifetime and share of a mode that is scattered mostly that way can be far off.", "It would be 108% higher without four-phonon scattering, the same with one isotope of each element, and the same by relaxation times, which treat every collision as resisting the flow. The rise without four-phonon scattering is more than those collisions' share suggests, partly since it rests on modes with little other scattering, which are sampled coarsely. Tunnelling between modes gives 18% of it, or 0.12 W/(m K), which is left out of the shares of the heat above. Tunnelling isn't calculated again for any figure in grains, with one isotope or without four-phonon scattering. Our own correction for the longest sound waves, which phono3py's mesh samples poorly, gives 13% of the conductivity. In grains of 100 nm, whose walls scatter every phonon, it is 0.51 W/(m K), or 74% as much.", "At 600 K its phonons are strongly damped. Heat then also shifts their frequencies, which is left out, and can change the value by a third or more.", "A separate calculation of its harmonic spectrum, by frozen waves, found no imaginary mode at its own wavevectors."]}, "run_times": {"this_property": ["Drawing of randomly displaced supercells: 1 s on 4 vCPUs (Intel Xeon).", "r²SCAN+rVV10 single point, 128 runs: from 17 s (24 atoms, 12 k-points) to 73 s (40 atoms, 9 k-points) on 16 vCPUs, summing to 82 min.", "r²SCAN+rVV10 single point, 16 runs (24 atoms, 9 k-points): 49 to 66 s each on 4 vCPUs (AMD EPYC), summing to 16 min.", "r²SCAN DFPT permittivity and Born charges with their ground state, 2 runs (8 atoms): 5.5 min (147 k-points, 320-point k-mesh for the field's response in a reduced basis) and 19 min (600 k-points, 1,920-point k-mesh for the field's response in a reduced basis) on 16 vCPUs (Intel Xeon).", "phono3py and FourPhonon, phonon Boltzmann transport with three-phonon scattering and randomly sampled four-phonon processes, after a fit of force constants to given forces (8 atoms, 1,210 three-phonon q-points): 2.9 min on 16 vCPUs (AMD EPYC).", "Together these used 30 vCPU-hours."]}}